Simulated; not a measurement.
{"formula": "K2SiO3", "space_group": "P2_1/c", "property": "relaxed structure and ground state", "method": {"name": "HSEsol", "program": "dft", "in_general": "The crystal is relaxed with density functional theory in a plane-wave PAW code, using HSEsol, a hybrid of PBEsol with a quarter of exact exchange at short range, with spin. DFT starts from a learned potential's guess (PET-MAD or PET-OMat) where that lies near the starting structure, and from the starting structure too where the guess goes far. A few collinear magnetic orders are tried wherever a moment survives, and the relaxation keeps the starting symmetry unless such an order lowers it. All this is at 0 K, for perfectly ordered crystals, without zero-point energy, spin–orbit coupling, a Hubbard U or long-range dispersion forces. Here r²SCAN relaxes each crystal first and searches its magnetic orders. HSEsol then relaxes it again on a coarser k-mesh, and its energy is corrected to the usual mesh by the change that r²SCAN shows between the two. In HSE06, where we tested it, that leaves an error of about 2 meV per atom in an insulator, and up to 20 in a metal. Where both functionals give a crystal no moments and a gap of over 0.15 eV, and r²SCAN shows that the coarser mesh displaces its structure, that is corrected in the same way.", "caveats": ["HSEsol keeps HSE06's screening length, which HSE06's authors chose partly by its agreement with 13 solids' measured band gaps, and this crystal may have been among them."]}, "values": {"volume_Å3_per_atom": 16.37, "density_g_per_cm3": 2.61, "formation_energy_eV_per_atom": -2.46, "band_gap_eV": 5.6, "least_direct_gap_eV": 5.6, "magnetic_order": "none"}, "structure": {"cell": {"a": 6.216, "b": 12.709, "c": 15.616, "beta": 107.19}, "sites": [["K", "4e", 0.0206, 0.1129, 0.4184], ["K", "4e", 0.1098, 0.1192, 0.8609], ["K", "4e", 0.1134, 0.698, 0.3004], ["K", "4e", 0.272, 0.5839, 0.5279], ["K", "4e", 0.3448, 0.5048, 0.78], ["K", "4e", 0.4243, 0.6422, 0.9979], ["Si", "4e", 0.1724, 0.1196, 0.6358], ["Si", "4e", 0.2729, 0.1506, 0.1022], ["Si", "4e", 0.4691, 0.2454, 0.2865], ["O", "4e", 0.0639, 0.5857, 0.8522], ["O", "4e", 0.1005, 0.0623, 0.1148], ["O", "4e", 0.1321, 0.2359, 0.5838], ["O", "4e", 0.2764, 0.732, 0.6567], ["O", "4e", 0.2857, 0.0409, 0.582], ["O", "4e", 0.3057, 0.1949, 0.3375], ["O", "4e", 0.3503, 0.1436, 0.7372], ["O", "4e", 0.3922, 0.1291, 0.0271], ["O", "4e", 0.4712, 0.1693, 0.1998]], "relaxed_in": "HSEsol", "starting_structure": "a measured one from the Crystallography Open Database", "before_relaxation": {"space_group": "P2_1/c", "cell": {"a": 6.27, "b": 12.808, "c": 15.788, "beta": 107.47}, "sites": [["K", "4e", 0.0203, 0.1136, 0.4194], ["K", "4e", 0.1092, 0.1185, 0.8619], ["K", "4e", 0.1189, 0.6938, 0.3005], ["K", "4e", 0.2738, 0.5856, 0.5283], ["K", "4e", 0.3442, 0.5062, 0.7802], ["K", "4e", 0.4253, 0.645, 0.9961], ["Si", "4e", 0.1718, 0.1206, 0.6372], ["Si", "4e", 0.2729, 0.1506, 0.1034], ["Si", "4e", 0.467, 0.245, 0.2875], ["O", "4e", 0.0604, 0.5869, 0.8501], ["O", "4e", 0.1018, 0.0627, 0.1131], ["O", "4e", 0.1327, 0.2363, 0.5846], ["O", "4e", 0.28, 0.7324, 0.655], ["O", "4e", 0.2825, 0.0426, 0.5838], ["O", "4e", 0.3049, 0.1966, 0.3375], ["O", "4e", 0.3492, 0.1441, 0.7373], ["O", "4e", 0.3991, 0.1306, 0.0325], ["O", "4e", 0.4681, 0.1689, 0.2026]]}}, "measured": ["Measured at an unlisted temperature: a = 6.270 Å, b = 12.808 Å, c = 15.788 Å and β = 107.47° (Revue de Chimie Minerale 18, 593, 1981; COD 1530995). The relaxed volume is 2.5% smaller. In the measured cell, the relaxed fractional coordinates put every atom within 0.09 Å of its measured place."], "notes_on_the_results": {"notes": ["Relaxed K₂SiO₃: space group P2_1/c, 72 atoms in the primitive cell, 16.37 Å³ per atom, 2.61 g/cm³", "Neighbours: K1 has 6 O at 2.67 to 2.92 Å. K2 has 6 O (5 at 2.67 to 2.79 and 1 at 3.21 Å). K3 has 6 O at 2.61 to 2.91 Å [1 more O at 3.42 Å]. K4 has 5 O at 2.55 to 2.81 Å [1 more O at 3.47 Å]. K5 has 6 O at 2.56 to 2.77 Å [1 more O at 3.43 Å]. K6 has 6 O at 2.71 to 3.30 Å [2 more O at 3.52 to 3.57 Å]. Si1, Si2 and Si3 have 4 O at 1.59 to 1.67 Å [SiO₄ tetrahedron, angles 103 to 118°]. O1 and O5 have 1 Si at 1.59 to 1.60 Å and 5 K at 2.56 to 3.21 Å. O2 and O6 have 1 Si at 1.60 Å and 5 K at 2.67 to 2.85 Å. O3, O7 and O9 have 2 Si at 1.67 Å (130 to 133° apart) and 2 K at 2.61 to 2.92 Å. O4 has 1 Si at 1.59 Å and 5 K (4 at 2.72 to 2.86 and 1 at 3.30 Å). O8 has 1 Si at 1.59 Å and 4 K (3 at 2.55 to 2.81 and 1 at 3.19 Å). The shortest Si–Si distance is 3.02 Å, K–Si 3.20 Å and K–K 3.33 Å.", "Formation energy: −2.460 eV per atom, from bcc K (space group Im-3m), Si (space group Fd-3m) and O₂ molecules.", "Magnetism: no moments.", "r²SCAN had relaxed the crystal to 16.69 Å³ per atom.", "Band gap (HSEsol): 5.60 eV, direct, at Γ. The valence bands are as high at the zone-boundary point k = (0, 0.5, 0.5), to within 0.01 eV. On this structure r²SCAN's gap is 4.63 eV, and direct. Here k is in the reciprocal axes of the conventional cell."]}, "run_times": {"this_calculation": ["The learned potential PET-MAD, first guess at the structure, which DFT may not use (72 atoms): 20 s on 4 vCPUs (AMD EPYC).", "r²SCAN single point, 3 runs (72 atoms): from 61 s to 2.6 min (both of those: 45 k-points) on 16 vCPUs, summing to 4.8 min.", "r²SCAN single point (72 atoms, 4 k-points): 16 s on 4 vCPUs (AMD EPYC).", "r²SCAN relaxation (72 atoms, 8 k-points, 5 steps): 34 s on 16 vCPUs (Intel Xeon).", "HSEsol relaxation (72 atoms, 4 k-points, 6 steps): 11 min on 32 vCPUs (AMD EPYC).", "r²SCAN single point with band energies, 2 runs (72 atoms, 8 k-points): 30 s (bands at 20 k-points) and 48 s (bands at 37 k-points) on 16 vCPUs (AMD EPYC).", "HSEsol single point with band energies (72 atoms, 4 k-points, bands at 1 k-point): 4.3 min on 32 vCPUs (AMD EPYC).", "Together these used 9.9 vCPU-hours."]}}